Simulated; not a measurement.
{"material": "amorphous Ba₀.₇B₀.₃O₁.₁₅ on Si", "family": "amorphous insulators on silicon, germanium and other cubic channels", "design": {"channel": "Si", "host": "Ba", "guest": "B", "share": 0.3, "nitrogen": 0}, "what": "one cell of amorphous Ba₀.₇B₀.₃O₁.₁₅", "formula": "Ba33B14O54", "method": "Quenched from the melt with the learned potential PET-MAD, which also gave the vibrations, and relaxed with its cell in r²SCAN (our DFT code). The gap with vibrations is from one snapshot, so its difference from the gap at rest is noisy. A gap is at Γ. It passes over one filled level for every 20 anions, and up to as many empty ones that are spread over fewer than ten atoms. The optical permittivity is from r²SCAN in VASP.", "check_against_measurements": {"summary": "This method failed its check, against internal photoemission from one group on 12 channels and photoemission from seven groups on silicon. Between channels, a change in the insulator's conduction edge over the channel's valence edge was 0.68 eV off (root mean square), where 0.5 was allowed and predicting no change gives 0.70. A change of insulator was 0.69 eV off for electrons, against 0.64, and 0.87 for holes, against 0.92. Without silica, both were about twice as far off as predicting no change. Against internal photoemission, the conduction edges of insulators other than silica lay 0.5 eV too low on silicon, on average, and 0.5 eV too high on germanium. Barriers for holes were 0.7 eV too high on average, and Al₂O₃'s and HfO₂'s on silicon 0.9 to 2.3 eV too high. Nine of the alloy channels weren't compared, SiGe among them. The channel's gap, which the barrier for electrons subtracts, is unchecked, as are the density, the permittivity and the bonds.", "properties": {}}, "caveats": ["By our own rule, a cell is partly crystallised if its cations' strongest Bragg peak is over half a perfect crystal's. Glassy ones have 0.15 to 0.4 of it, and some lie between.", "The hybrid's gaps of these glasses can miss those of real films by about 2 eV either way. Silica's is 9.9 eV against a measured 8.9 (Afanas'ev and Stesmans, 2000)."], "quench_ps": 13.8, "partly_crystallised": false, "density_g_cm3": 4.529, "optical_permittivity_zz": 3.039, "gap_ev": {"r2scan": 2.929, "hse06": 3.793, "dielectric_dependent_pbe0": 5.158, "dielectric_dependent_pbe0_with_vibrations": 4.584}, "cations": {"B": {"anions_around": 2.857, "median_bond_angstrom": 1.386}, "Ba": {"anions_around": 5.788, "median_bond_angstrom": 2.721}}, "largest_force_left_ev_angstrom": 0.066, "structure_from_learned_potential": {"lattice_angstrom": [[12.743, 0.0, 0.0], [0.0, 12.743, 0.0], [0.0, 0.0, 12.743]], "sites_fractional": [["O", 0.2347, 0.0882, 0.5933], ["O", 0.675, 0.704, 0.3915], ["O", 0.1148, 0.7868, 0.0195], ["O", 0.2658, 0.3714, 0.7288], ["Ba", 0.2801, 0.7224, 0.122], ["O", 0.3926, 0.188, 0.6108], ["O", 0.4897, 0.6714, 0.7149], ["O", 0.96, 0.0319, 0.0154], ["O", 0.4973, 0.2899, 0.8923], ["B", 0.5019, 0.6199, 0.046], ["B", 0.0098, 0.1471, 0.2778], ["O", 0.2586, 0.9365, 0.8247], ["O", 0.0154, 0.9134, 0.5747], ["B", 0.7819, 0.9913, 0.7188], ["Ba", 0.3014, 0.427, 0.9275], ["O", 0.0947, 0.8354, 0.3079], ["B", 0.2001, 0.8423, 0.332], ["O", 0.0818, 0.1722, 0.2144], ["Ba", 0.5321, 0.9213, 0.0189], ["Ba", 0.3137, 0.1579, 0.1508], ["Ba", 0.4495, 0.2463, 0.4062], ["Ba", 0.4354, 0.4405, 0.2012], ["Ba", 0.705, 0.3751, 0.991], ["Ba", 0.301, 0.583, 0.4419], ["O", 0.8468, 0.2616, 0.9191], ["B", 0.782, 0.7255, 0.3968], ["Ba", 0.0468, 0.9285, 0.8623], ["Ba", 0.5894, 0.1033, 0.6349], ["O", 0.3012, 0.3037, 0.2958], ["O", 0.7988, 0.0959, 0.7224], ["Ba", 0.6057, 0.524, 0.4776], ["O", 0.8107, 0.451, 0.1447], ["O", 0.0749, 0.1241, 0.8025], ["Ba", 0.7298, 0.31, 0.2839], ["B", 0.518, 0.1936, 0.8816], ["O", 0.5258, 0.719, 0.0835], ["B", 0.9077, 0.47, 0.1898], ["Ba", 0.0483, 0.631, 0.3146], ["Ba", 0.6396, 0.6575, 0.86], ["Ba", 0.2029, 0.8666, 0.6146], ["O", 0.24, 0.7938, 0.4204], ["Ba", 0.9323, 0.4469, 0.4953], ["O", 0.5107, 0.0802, 0.1378], ["O", 0.8353, 0.9265, 0.7959], ["Ba", 0.9326, 0.9082, 0.4056], ["Ba", 0.6423, 0.77, 0.592], ["B", 0.2818, 0.9489, 0.9311], ["Ba", 0.4534, 0.3947, 0.6843], ["O", 0.4303, 0.4275, 0.4968], ["O", 0.7181, 0.9423, 0.6497], ["O", 0.6642, 0.1857, 0.0966], ["O", 0.5828, 0.5476, 0.0312], ["O", 0.7396, 0.6203, 0.6801], ["O", 0.9398, 0.1157, 0.3401], ["O", 0.2239, 0.2969, 0.0447], ["O", 0.0126, 0.3051, 0.5919], ["O", 0.3129, 0.6571, 0.6488], ["O", 0.4009, 0.5895, 0.0225], ["O", 0.7425, 0.3701, 0.4899], ["O", 0.5373, 0.0984, 0.8621], ["Ba", 0.0346, 0.2116, 0.9763], ["B", 0.3407, 0.0979, 0.5748], ["O", 0.3487, 0.878, 0.9785], ["O", 0.243, 0.5712, 0.245], ["Ba", 0.2616, 0.1527, 0.7984], ["O", 0.45, 0.7217, 0.5362], ["Ba", 0.8406, 0.3115, 0.7322], ["Ba", 0.0954, 0.9462, 0.1287], ["Ba", 0.003, 0.6369, 0.9625], ["O", 0.7583, 0.4926, 0.8163], ["Ba", 0.0075, 0.1094, 0.6243], ["Ba", 0.7815, 0.0809, 0.9575], ["O", 0.8227, 0.7626, 0.4902], ["O", 0.2366, 0.0309, 0.9865], ["O", 0.1234, 0.5105, 0.4816], ["O", 0.8403, 0.7558, 0.8711], ["O", 0.5259, 0.2555, 0.2024], ["O", 0.6036, 0.475, 0.2937], ["O", 0.6458, 0.2113, 0.4669], ["B", 0.6783, 0.2929, 0.5302], ["Ba", 0.1259, 0.5365, 0.7021], ["O", 0.2696, 0.893, 0.2646], ["O", 0.1013, 0.7428, 0.7434], ["Ba", 0.2033, 0.3177, 0.5409], ["O", 0.4005, 0.023, 0.522], ["B", 0.4169, 0.6829, 0.6349], ["O", 0.9034, 0.5284, 0.6993], ["Ba", 0.4213, 0.8737, 0.3959], ["B", 0.8012, 0.5464, 0.7317], ["Ba", 0.1459, 0.3918, 0.2103], ["B", 0.568, 0.1723, 0.1445], ["O", 0.9801, 0.5358, 0.1434], ["O", 0.6439, 0.2992, 0.6337], ["O", 0.1679, 0.5581, 0.8967], ["O", 0.9324, 0.425, 0.2863], ["B", 0.7855, 0.8456, 0.8594], ["Ba", 0.9203, 0.7549, 0.6696], ["O", 0.8484, 0.7148, 0.3126], ["Ba", 0.2789, 0.7213, 0.8485], ["Ba", 0.6978, 0.6218, 0.1972], ["O", 0.6891, 0.8656, 0.8991]]}, "structure_after_r2scan": {"lattice_angstrom": [[12.205, 0.254, 0.223], [0.254, 12.483, 0.103], [0.223, 0.103, 13.359]], "sites_fractional": [["O", 0.2327, 0.0593, 0.5857], ["O", 0.6429, 0.7375, 0.3891], ["O", 0.1055, 0.7823, 0.0046], ["O", 0.2827, 0.3564, 0.7537], ["Ba", 0.2697, 0.7112, 0.1282], ["O", 0.3927, 0.1607, 0.5834], ["O", 0.4742, 0.6582, 0.7098], ["O", 0.9598, 0.0392, 0.0161], ["O", 0.5325, 0.3301, 0.897], ["B", 0.4978, 0.6343, 0.0511], ["B", 0.0058, 0.1566, 0.2468], ["O", 0.2692, 0.9379, 0.8375], ["O", 0.0073, 0.9029, 0.5539], ["B", 0.7758, 0.9802, 0.7473], ["Ba", 0.3111, 0.4272, 0.937], ["O", 0.0866, 0.8544, 0.2956], ["B", 0.1965, 0.8465, 0.3194], ["O", 0.0848, 0.1762, 0.1869], ["Ba", 0.5167, 0.9083, 0.0408], ["Ba", 0.3254, 0.1527, 0.1718], ["Ba", 0.4735, 0.2501, 0.4104], ["Ba", 0.452, 0.4337, 0.1785], ["Ba", 0.7287, 0.3984, 0.9917], ["Ba", 0.3036, 0.5708, 0.4327], ["O", 0.8557, 0.2612, 0.9176], ["B", 0.756, 0.7514, 0.3943], ["Ba", 0.0426, 0.9266, 0.8601], ["Ba", 0.5928, 0.0947, 0.6393], ["O", 0.2838, 0.265, 0.3403], ["O", 0.7939, 0.0852, 0.733], ["Ba", 0.6069, 0.5288, 0.4688], ["O", 0.8382, 0.482, 0.1314], ["O", 0.072, 0.1219, 0.7934], ["Ba", 0.7534, 0.3166, 0.282], ["B", 0.5251, 0.2344, 0.8699], ["O", 0.4965, 0.7135, 0.1229], ["B", 0.9223, 0.4984, 0.1952], ["Ba", 0.0283, 0.6535, 0.3349], ["Ba", 0.6198, 0.6504, 0.8504], ["Ba", 0.2026, 0.843, 0.5921], ["O", 0.2286, 0.7787, 0.3973], ["Ba", 0.9302, 0.4424, 0.5006], ["O", 0.5584, 0.0877, 0.1051], ["O", 0.8222, 0.9264, 0.8319], ["Ba", 0.915, 0.9302, 0.4009], ["Ba", 0.6187, 0.7783, 0.596], ["B", 0.2786, 0.961, 0.9379], ["Ba", 0.4596, 0.4165, 0.6859], ["O", 0.4357, 0.4243, 0.5041], ["O", 0.7168, 0.9192, 0.687], ["O", 0.6805, 0.2349, 0.1099], ["O", 0.5897, 0.5663, 0.0385], ["O", 0.7282, 0.619, 0.6728], ["O", 0.9279, 0.1361, 0.3072], ["O", 0.2863, 0.326, 0.0956], ["O", 0.0148, 0.2929, 0.587], ["O", 0.3002, 0.6183, 0.6472], ["O", 0.4089, 0.6191, 0.9924], ["O", 0.7377, 0.3639, 0.4783], ["O", 0.5159, 0.1417, 0.8362], ["Ba", 0.0493, 0.2065, 0.9643], ["B", 0.3438, 0.0648, 0.5624], ["O", 0.3247, 0.8838, 0.0013], ["O", 0.2889, 0.5496, 0.2416], ["Ba", 0.2741, 0.1425, 0.7738], ["O", 0.4302, 0.708, 0.5401], ["Ba", 0.8437, 0.2992, 0.7363], ["Ba", 0.1055, 0.9454, 0.1136], ["Ba", 0.9875, 0.631, 0.9761], ["O", 0.7529, 0.4881, 0.8042], ["Ba", 0.0089, 0.0961, 0.6249], ["Ba", 0.7701, 0.0898, 0.9746], ["O", 0.8004, 0.7723, 0.4853], ["O", 0.2366, 0.0573, 0.9766], ["O", 0.1206, 0.497, 0.4517], ["O", 0.8262, 0.7382, 0.8669], ["O", 0.5237, 0.2301, 0.2212], ["O", 0.611, 0.4764, 0.2931], ["O", 0.6738, 0.1858, 0.4797], ["B", 0.6893, 0.2799, 0.5294], ["Ba", 0.1278, 0.515, 0.7147], ["O", 0.2757, 0.8954, 0.2597], ["O", 0.0966, 0.752, 0.738], ["Ba", 0.2139, 0.2976, 0.5233], ["O", 0.4087, 0.9791, 0.5257], ["B", 0.4005, 0.6616, 0.6329], ["O", 0.9023, 0.5239, 0.6874], ["Ba", 0.4329, 0.8459, 0.3856], ["B", 0.795, 0.5431, 0.7212], ["Ba", 0.1564, 0.3951, 0.2435], ["B", 0.5881, 0.1833, 0.1447], ["O", 0.009, 0.5618, 0.1665], ["O", 0.6513, 0.2931, 0.6282], ["O", 0.154, 0.5458, 0.8951], ["O", 0.9202, 0.4548, 0.2916], ["B", 0.7713, 0.8333, 0.8764], ["Ba", 0.9077, 0.7573, 0.6657], ["O", 0.8257, 0.7467, 0.3109], ["Ba", 0.2644, 0.7238, 0.8535], ["Ba", 0.6909, 0.6349, 0.202], ["O", 0.6718, 0.8496, 0.9229]]}, "run_times": ["r²SCAN and HSE06 on the channel's crystal in our DFT code (8 atoms): 26 s on 16 vCPUs (Intel Xeon).", "melt, quench and vibrations of the glass with PET-MAD, 6 runs (101 atoms): 914 to 1,956 s each on 4 vCPUs (AMD EPYC, Intel Xeon).", "r²SCAN relaxation of the glass in our DFT code, 6 runs (101 atoms): 551 to 1,514 s each on 16 vCPUs (Intel Xeon).", "levels of the glass in our DFT code, once with HSE06 and twice with dielectric-dependent PBE0, 6 runs (101 atoms): 337 to 526 s each on 16 vCPUs (Intel Xeon).", "melt and quench of the insulator on the channel with PET-MAD, 10 runs (218 atoms): 871 to 1,357 s each on 16 vCPUs (AMD EPYC).", "r²SCAN relaxation of the stack in our DFT code, 10 runs (218 atoms): 170 to 433 s each on 16 vCPUs (AMD EPYC, Intel Xeon)."]}